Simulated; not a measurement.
{"formula": "Au2BiSb3", "space_group": "R-3", "property": "Mössbauer parameters", "of": {"nucleus": "197Au"}, "method": {"name": "r²SCAN+rVV10", "program": "dft", "known_error": "Those of linear gold(I) were 11 to 38% too small, and those of square-planar gold(III) up to 1.9 mm/s off, most of all where the measured one is near zero."}, "notes": ["Spin–orbit coupling is left out, which can move the gradients at and beside Au, Bi and Sb. In our tests it moved some heavy elements' by next to nothing, and Bi's in Bi₂Se₃ by over half.", "Where the asymmetry is near 1, the signs and Vzz's axis say little.", "The line was fitted to shifts from −1.47 to +2.45 mm/s, so one outside that range may be further off."], "caution": "Some of these results are doubtful; see the notes after them.", "structure": {"cell": {"a": 9.662, "c": 11.452}, "sites": [["Au", "3a", 0, 0, 0], ["Au", "9e", 0.5, 0, 0], ["Bi", "6c", 0, 0, 0.3689], ["Sb", "18f", 0.0034, 0.2527, 0.8759]], "relaxed_in": "r²SCAN+rVV10", "starting_structure": "a calculated one, made by putting other elements into a structure from the Materials Project or the Crystallography Open Database and relaxing it with the learned potential PET-OMat"}, "values": {"sites": {"Au1": {"isomer_shift_mm_per_s": null, "quadrupole_splitting_mm_per_s": null}, "Au2": {"isomer_shift_mm_per_s": null, "quadrupole_splitting_mm_per_s": 0.26, "Vzz_1e21_V_per_m2": 2.22, "asymmetry": 0.81, "Vzz_axis": "at 85° to its shortest bond (to Sb)"}}}, "ground_state": {"method": "r²SCAN+rVV10", "program": "dft", "energy_above_hull_meV_per_atom": 9, "magnetic_order": "none"}, "notes_on_the_results": {"notes": ["The parameters are for atoms at rest. Velocities are for the γ ray of 77.3 keV. The splitting has the sign of eQVzz, for the ground level's tabulated quadrupole moment Q of +547 mb (Stone, IAEA, INDC(NDS)-0833, 2021). A site's number counts its element's sites in the structure's order.", "At Au1 the isomer shift comes out as +2.29 mm/s.", "At Au1 the calculation gives a quadrupole splitting of −0.03 mm/s, from Vzz = −0.24 along c and η = 0 (a coarser mesh of k-points changes it by 0.05 mm/s), with Vzz in 10²¹ V/m². The mesh changes the quadrupole splitting by more than its size, so it isn't given as a value.", "At Au2 the isomer shift comes out as +2.66 mm/s.", "By Löwdin's projections in the DFT code, Au1's d orbitals hold 9.55 electrons, and dxy + dx²−y² − (dxz + dyz)/2 − dz² is −0.04, with z along the axis of Vzz; Au2's d orbitals hold 9.55 electrons, and dxy + dx²−y² − (dxz + dyz)/2 − dz² is −0.01, with z along the axis of Vzz. These counts move charge from anions to cations, so they compare only between sites with like neighbours, and to about 0.03 electron. A positive imbalance makes Vzz more positive, but uneven p orbitals, which aren't counted, often outweigh it.", "The isomer shift is against a source in Pt, from the density at the nucleus by a straight line that is fitted to the measured shifts of 12 sites. It misses those by nearly a fifth of their range, so the shift isn't given as a value."]}, "run_times": {"this_property": ["r²SCAN+rVV10 single point with electric field gradients (12 atoms, 648 k-points): 61 s on 4 vCPUs (Intel Xeon).", "r²SCAN+rVV10 single point with electric field gradients on a coarser k-mesh as a check (12 atoms, 275 k-points): 83 s on 4 vCPUs (Intel Xeon).", "r²SCAN+rVV10 single point (12 atoms, 275 k-points): 17 s on 16 vCPUs (AMD EPYC).", "Together these used 14 vCPU-minutes."]}}